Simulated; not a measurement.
{"formula": "Ca4Te3S", "space_group": "P2/c", "property": "effective masses", "method": {"name": "r²SCAN+rVV10 without spin–orbit coupling or phonons, as the bare bands' conductivity masses, averaged over each edge's carriers at 300 K", "program": "The DFT code and BoltzTraP2 26.3.1", "known_error": "In our tests against HSE06 with spin–orbit coupling, r²SCAN's mean masses were 8% off for the electrons of 12 semiconductors and 13% off for the holes of nine, which were mostly too light."}, "notes": ["A carrier's mass is the harmonic mean over directions.", "The distance to the next band is the least at one k-point, among the states within 0.1 eV of the edge.", "Spin–orbit coupling on its heavy atoms can change the masses markedly.", "The remaining notes are on the crystal's structure and ground state.", "The gap in r²SCAN+rVV10 is typically 20 to 30% too narrow, by our tests.", "With spin–orbit coupling a gap in r²SCAN+rVV10 is usually too narrow, so it needn't be nearer the real one than the gap without."], "values": {"electron_mass_mₑ": 0.39, "electron_masses_by_direction_mₑ": {"at 3° from [101]": 0.37, "along b": 0.39, "at 3° from [10−1]": 0.41}, "electron_density_of_states_mass_mₑ": 0.89, "effective_density_of_conduction_states_at_300_K_per_cm3": 2.1e+19, "conduction_bottom_at": "Γ", "distance_to_the_next_conduction_band_eV": 0.0, "hole_mass_mₑ": 0.56, "hole_masses_by_direction_mₑ": {"at 4° from the normal to the ab plane": 0.35, "along b": 0.8, "at 4° from a": 0.82}, "hole_density_of_states_mass_mₑ": 0.58, "effective_density_of_valence_states_at_300_K_per_cm3": 1.1e+19, "valence_top_at": "Γ", "distance_to_the_next_valence_band_eV": 0.01}, "structure": {"cell": {"a": 7.588, "b": 8.762, "c": 7.561, "beta": 109.51}, "sites": [["Ca", "4g", 0.2569, 0.1373, 0.0126], ["Ca", "4g", 0.2701, 0.3855, 0.4957], ["Te", "2e", 0, 0.1262, 0.25], ["Te", "2e", 0, 0.6234, 0.25], ["Te", "2f", 0.5, 0.8733, 0.25], ["S", "2f", 0.5, 0.3797, 0.25]], "relaxed_in": "r²SCAN+rVV10", "starting_structure": "a calculated one from the Alexandria database"}, "ground_state": {"method": "r²SCAN+rVV10", "program": "dft", "energy_above_hull_meV_per_atom": 45, "magnetic_order": "none"}, "run_times": {"this_property": ["r²SCAN+rVV10 single point with band energies, 6 runs (16 atoms, 3×3×3 k-mesh): from 22 s (bands at 40 k-points) to 36 s (bands at 259 k-points) on 16 vCPUs (AMD EPYC), summing to 2.8 min.", "BoltzTraP2, band interpolation and Boltzmann transport (16 atoms, 6 bands, 743 irreducible k-points): 21 s on 4 vCPUs (Intel Xeon).", "Together these used 47 vCPU-minutes."]}}